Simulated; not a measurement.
{"formula": "SrAg2TeO6", "space_group": "P2_1/c", "property": "electric field gradients and quadrupole couplings", "method": {"name": "r²SCAN", "program": "dft", "known_error": "In our tests on 74 crystals, none a known magnet or with a U, 83 quadrupole couplings lay typically 10% from the measured ones, but small ones can be far off, and in four salts with nearly degenerate d orbitals Fe's Mössbauer splittings were mostly 1.6 to 3 times too large."}, "notes": ["The gradients are for atoms at rest. Vzz is the tensor's principal value of largest size. A coupling is the size of eQVzz/h, for the isotope's tabulated quadrupole moment Q (Stone, IAEA, INDC(NDS)-0833, 2021). A site's number counts its element's sites in the structure's order.", "Spin–orbit coupling is left out, which can move the gradients at and beside Te. In our tests it moved some heavy elements' by next to nothing, and Bi's in Bi₂Se₃ by over half.", "The gradients are those of the magnetic state, whose order, uneven filling of the orbitals or slight distortion can give a site a gradient or an asymmetry that the structure's symmetry forbids. Where it makes a site's atoms differ, the largest is given. An NQR line leaves out the hyperfine field of that order, which would split it.", "The remaining notes are on the crystal's structure and ground state.", "r²SCAN can choose the wrong magnetic order, or give one to a crystal that really has none."], "caution": "Some of these results are doubtful; see the notes after them.", "values": {"sites": {"Ag": {"Vzz_1e21_V_per_m2": -5.57, "asymmetry": 0.32}, "Sr": {"Vzz_1e21_V_per_m2": -9.76, "asymmetry": 0.83, "isotope": "87Sr", "quadrupole_coupling_size_MHz": 72.0, "highest_NQR_line_MHz": 11.3}, "Te": {"Vzz_1e21_V_per_m2": 10.1, "asymmetry": 0.36}, "O1": {"Vzz_1e21_V_per_m2": -11.9, "asymmetry": 0.15, "Vzz_axis": "at 86° to its shortest bond (to Te)", "isotope": "17O", "quadrupole_coupling_size_MHz": 7.37, "highest_NQR_line_MHz": 2.2}, "O2": {"Vzz_1e21_V_per_m2": 9.05, "asymmetry": 0.86, "Vzz_axis": "at 19° to its shortest bond (to Te)", "isotope": "17O", "quadrupole_coupling_size_MHz": 5.6, "highest_NQR_line_MHz": 1.52}, "O3": {"Vzz_1e21_V_per_m2": -11.2, "asymmetry": 0.62, "Vzz_axis": "at 89° to its shortest bond (to Te)", "isotope": "17O", "quadrupole_coupling_size_MHz": 6.96, "highest_NQR_line_MHz": 1.96}}}, "structure": {"cell": {"a": 5.429, "b": 6.001, "c": 9.738, "beta": 120.94}, "sites": [["Ag", "4e", 0.225, 0.0715, 0.7134], ["Sr", "2a", 0, 0, 0], ["Te", "2d", 0.5, 0, 0.5], ["O", "4e", 0.1512, 0.1036, 0.2977], ["O", "4e", 0.2702, 0.6681, 0.0561], ["O", "4e", 0.452, 0.2488, 0.6091]], "relaxed_in": "r²SCAN", "starting_structure": "a calculated one from the Alexandria database"}, "ground_state": {"method": "r²SCAN", "program": "dft", "energy_above_hull_meV_per_atom": 76, "magnetic_order": "antiferromagnetic"}, "notes_on_the_results": {"notes": ["By Löwdin's projections, O1's p orbital along the axis of Vzz holds 1.86 electrons, and the two across it 1.58 each on average; O2's p orbital along the axis of Vzz holds 1.52 electrons, and the two across it 1.76 each on average; O3's p orbital along the axis of Vzz holds 1.85 electrons, and the two across it 1.58 each on average. These counts move charge from anions to cations, so they compare only between sites with like neighbours, and to about 0.03 electron. In our tests such counts followed large changes of a gradient, but not always those of about 10%.", "Where the asymmetry is near 1, Vzz's sign and axis say little.", "The remaining notes are on the crystal's structure and ground state.", "In r²SCAN, a gap as narrow as this crystal's is often half the real one, or less."]}, "run_times": {"this_property": ["r²SCAN single point with electric field gradients (40 atoms, 72 k-points, spin-polarised): 92 s on 16 vCPUs (AMD EPYC).", "r²SCAN single point (40 atoms, 72 k-points, spin-polarised): 1.9 min on 16 vCPUs (AMD EPYC).", "Together these used 54 vCPU-minutes."]}}